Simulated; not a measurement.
{"formula": "Bi6ZnO7(PO4)2", "space_group": "C2", "property": "relaxed structure and formation energy", "method": {"name": "r²SCAN", "program": "dft", "known_error": "On oxides and halides in our tests, it missed measured formation enthalpies by 0.07 eV per atom and volumes by 1% on average. Its competing phases and elements may have used any of our builds. Put on one zero, their energies agreed within 0.13 meV per atom in nine of ten, but about one magnetic run in fifty ended in another state."}, "notes": ["The values with spin–orbit coupling rest on a further run, with no atom moved. All the others leave it out. In our tests on four compounds of Pb, formation energies lay 0.12 eV per atom below measured enthalpies on average without the coupling, and 0.03 below with it.", "The hull is built from a list of measured and predicted phases of these elements, in the same method. Most of those were relaxed by a learned potential and then loosely by DFT, which in a few left the potential's cell as it was.", "Without spin–orbit coupling, which lowers free atoms of Tl, Pb, Bi and Po, the cohesive energy is too high.", "A label such as Bi1 counts that element's sites, in the structure's order.", "Our list of phases has no other structure of this formula, so none was compared.", "With spin–orbit coupling a gap in r²SCAN is usually too narrow, so it needn't be nearer the real one than the gap without."], "caution": "Some of these results are doubtful; see the notes after them.", "structure": {"cell": {"a": 15.232, "b": 5.456, "c": 17.123, "beta": 104.6}, "sites": [["Bi", "4c", 0.0219, 0, 0.4039], ["Bi", "4c", 0.0278, 0.543, 0.7444], ["Bi", "4c", 0.0709, 1.0072, 0.924], ["Bi", "4c", 0.0958, 0.5032, 0.0881], ["Bi", "4c", 0.1429, 0.0201, 0.244], ["Bi", "4c", 0.2083, 0.4855, 0.3904], ["Zn", "4c", 0.1893, 0.9761, 0.77], ["P", "4c", 0.1389, 0.4371, 0.5754], ["P", "4c", 0.2163, 0.4667, 0.8979], ["O", "2a", 0, 0.26, 0], ["O", "2a", 0, 0.7502, 0], ["O", "4c", 0.0229, 0.7373, 0.1612], ["O", "4c", 0.0327, 0.2333, 0.1595], ["O", "4c", 0.0516, 0.3837, 0.6044], ["O", "4c", 0.0688, 0.911, 0.7099], ["O", "4c", 0.0924, 0.7201, 0.3375], ["O", "4c", 0.0944, 0.2102, 0.3365], ["O", "4c", 0.1409, 0.2719, 0.5026], ["O", "4c", 0.1438, 0.7087, 0.5553], ["O", "4c", 0.1754, 0.6945, 0.8462], ["O", "4c", 0.176, 0.4502, 0.9706], ["O", "4c", 0.1808, 0.2386, 0.8438], ["O", "4c", 0.1795, -0.0239, 0.0835], ["O", "4c", 0.2063, 0.4034, 0.2646], ["O", "4c", 0.2222, 0.3598, 0.6449]], "relaxed_in": "r²SCAN", "before_relaxation": {"source": "a calculated one from the Materials Project", "space_group": "C2", "cell": {"a": 15.471, "b": 5.524, "c": 17.205, "beta": 104.48}, "sites": [["Bi", "4c", 0.0255, 0, 0.405], ["Bi", "4c", 0.0262, 0.5441, 0.7426], ["Bi", "4c", 0.0696, 0.9968, 0.9228], ["Bi", "4c", 0.0963, 0.4927, 0.0878], ["Bi", "4c", 0.143, 0.0156, 0.2427], ["Bi", "4c", 0.2108, 0.4792, 0.3899], ["Zn", "4c", 0.1871, 0.9873, 0.7677], ["P", "4c", 0.1407, 0.4248, 0.579], ["P", "4c", 0.2139, 0.4785, 0.8973], ["O", "2a", 0, 0.2537, 0], ["O", "2a", 0, 0.746, 0], ["O", "4c", 0.0256, 0.737, 0.1621], ["O", "4c", 0.032, 0.2315, 0.1602], ["O", "4c", 0.0497, 0.3823, 0.602], ["O", "4c", 0.0669, 0.9137, 0.7084], ["O", "4c", 0.0946, 0.723, 0.3392], ["O", "4c", 0.0961, 0.2133, 0.3369], ["O", "4c", 0.1463, 0.2612, 0.5063], ["O", "4c", 0.1515, 0.6948, 0.5609], ["O", "4c", 0.1681, 0.6955, 0.8421], ["O", "4c", 0.1777, 0.475, 0.9725], ["O", "4c", 0.1805, 0.2404, 0.8479], ["O", "4c", 0.1831, 0.0002, 0.088], ["O", "4c", 0.2063, 0.4003, 0.2617], ["O", "4c", 0.2176, 0.3366, 0.6522]]}}, "values": {"formation_energy_eV_per_atom": -1.744, "energy_above_hull_meV_per_atom": 0, "cohesive_energy_eV_per_atom": 4.43, "band_gap_eV": 3.27, "gap_is_direct": true, "least_direct_gap_eV": 3.27, "density_g_per_cm3": 7.82, "volume_Å3_per_atom": 14.35, "magnetic_order": "none", "formation_energy_with_spin_orbit_eV_per_atom": -1.625, "band_gap_with_spin_orbit_eV": 2.88, "least_direct_gap_with_spin_orbit_eV": 2.91, "dimensions_of_bonding": 3, "is_polar": true, "nearest_neighbours_Å": {"P–O": 1.52, "Zn–O": 1.87, "Bi–O": 2.12}, "neighbours": {"Bi1": "5 O at 2.12 to 2.61 Å", "Bi2": "8 O (3 at 2.23 and 5 at 2.61 to 3.01 Å) [2 more O at 3.58 to 3.61 Å]", "Bi3": "8 O (4 at 2.22 to 2.35 and 4 at 2.73 to 2.90 Å) [1 more O at 3.43 Å]", "Bi4": "6 O (4 at 2.25 to 2.28 and 2 at 2.62 to 2.89 Å) [2 more O at 3.11 to 3.15 Å]", "Bi5": "7 O (6 at 2.17 to 2.57 and 1 at 2.95 Å) [2 more O at 3.49 to 3.56 Å]", "Bi6": "7 O at 2.18 to 2.99 Å [1 more O at 3.44 Å]", "Zn": "4 O at 1.87 to 2.06 Å [ZnO₄, with angles of 88 to 125°]", "P1 and P2": "4 O at 1.52 to 1.56 Å", "O1, O2 and O7": "4 Bi at 2.18 to 2.54 Å", "O3": "4 Bi at 2.23 to 2.54 Å", "O4": "4 Bi (3 at 2.22 to 2.28 and 1 at 2.68 Å)", "O5": "1 P at 1.56 Å and 2 Bi at 2.36 and 2.66 Å", "O6 and O15": "1 Zn at 1.87 to 1.90 Å and 2 Bi at 2.14 to 2.29 Å", "O8": "4 Bi (3 at 2.12 to 2.30 and 1 at 2.72 Å)", "O9": "1 P at 1.54 Å and 3 Bi (1 at 2.61, 1 at 2.66 and 1 at 2.99 Å)", "O10": "1 P at 1.53 Å and 1 Bi at 2.68 Å (P–O–Bi 124°)", "O11 and O13": "1 P at 1.56 Å, 1 Zn at 1.94 to 2.06 Å (P–O–Zn 150 to 155°) and 2 Bi at 2.61 to 3.01 Å", "O12": "1 P at 1.52 Å and 2 Bi at 2.62 and 2.90 Å", "O14": "1 P at 1.54 Å and 3 Bi (1 at 2.82, 1 at 2.89 and 1 at 2.95 Å)", "O16": "1 P at 1.56 Å and 2 Bi at 2.45 and 2.57 Å"}, "shortest_distances_of_other_pairs_Å": {"Bi–P": 3.34, "Bi–Zn": 3.36, "Bi–Bi": 3.5}, "lowest_mixture_of_other_formulas": [{"formula": "Bi3O3(PO4)", "space_group": "C2/m", "share_of_atoms": 0.917, "formation_energy_eV_per_atom": -1.736, "structure_is_by_analogy": true}, {"formula": "ZnO", "space_group": "P6_3mc", "share_of_atoms": 0.083, "formation_energy_eV_per_atom": -1.636, "structure_is_from": "the Materials Project"}], "energy_above_that_mixture_meV_per_atom": -16}, "notes_on_the_results": {"notes": ["DFT reaches this structure both by itself and after a learned potential has taken the relaxation's first steps. No distortion of lower symmetry was looked for, except any that an order of spins or orbitals brings, so the crystal may be unstable against one.", "Through its 5 to 8 O, each Bi shares edges with 4 to 8 Bi, 0 to 1 Zn and 0 to 1 P, and corners with 0 to 4 Bi, 0 to 1 Zn and 1 to 2 P. Through its 4 O, Zn shares edges with 2 Bi, and corners with 4 Bi and 2 P. Through its 4 O, P1 shares an edge with 1 Bi, and corners with 6 Bi. Through its 4 O, P2 shares edges with 2 Bi, and corners with 5 Bi and 2 Zn.", "The formation energy is relative to rhombohedral Bi, hcp Zn, black P (measured enthalpies usually start from red P or else from white P, which lies higher) and O₂ molecules.", "The relaxed crystal is itself among the listed phases, one from the Materials Project, and the Materials Project or the COD lists a sample in its space group.", "No moments survive from a start with parallel spins.", "The band gap is direct, at a point near k = (0.12, 0, −0.51). Here k is in the reciprocal axes of the conventional cell.", "Its band edges weren't searched for again with spin–orbit coupling, so its gap with that may be too wide.", "Without spin–orbit coupling, a wide gap in r²SCAN of an oxide of Bi is typically within about 10% of the measured edge of absorption."]}, "run_times": {"relaxation_and_ground_state": ["The learned potential PET-MAD, first guess at the structure, which DFT may not use (48 atoms): 29 s on 4 vCPUs (AMD EPYC).", "r²SCAN single point, 2 runs (48 atoms, spin-polarised): 29 s (16 k-points) and 38 s (25 k-points) on 16 vCPUs (AMD EPYC).", "r²SCAN single point (48 atoms, 12 k-points): 35 s on 4 vCPUs (AMD EPYC).", "r²SCAN relaxation, 4 runs (48 atoms): from 29 s (15 k-points, 7 steps) to 73 s (25 k-points, 10 steps) on 16 vCPUs (AMD EPYC), summing to 3.2 min.", "r²SCAN single point with band energies, 3 runs (48 atoms, 25 k-points): from 34 s (bands at 16 k-points) to 64 s (bands at 52 k-points) on 16 vCPUs (AMD EPYC), summing to 2.4 min.", "r²SCAN+SOC single point with band energies (48 atoms, 12 k-points, bands at 13 k-points): 91 s on 16 vCPUs (AMD EPYC).", "Together these used 2.3 vCPU-hours."]}}